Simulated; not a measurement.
{"formula": "AmOS", "space_group": "Cmce", "property": "electric field gradients and quadrupole couplings", "method": {"name": "r²SCAN", "program": "dft", "known_error": "In our tests on 74 crystals, none a known magnet or with a U, 83 quadrupole couplings lay typically 10% from the measured ones, but small ones can be far off, and in four salts with nearly degenerate d orbitals Fe's Mössbauer splittings were mostly 1.6 to 3 times too large."}, "notes": ["The gradients are for atoms at rest. Vzz is the tensor's principal value of largest size. A coupling is the size of eQVzz/h, for the isotope's tabulated quadrupole moment Q (Stone, IAEA, INDC(NDS)-0833, 2021).", "Spin–orbit coupling is left out, which can move the gradients at and beside Am. In our tests it moved some heavy elements' by next to nothing, and Bi's in Bi₂Se₃ by over half.", "The gradients are those of the magnetic state, whose order, uneven filling of the orbitals or slight distortion can give a site a gradient or an asymmetry that the structure's symmetry forbids. Where it makes a site's atoms differ, the largest is given. An NQR line leaves out the hyperfine field of that order, which would split it.", "The remaining notes are on the crystal's structure and ground state.", "Nearly all the compounds of Am from which the hull is built are copies of like elements' compounds, so a missing competing phase is likelier than usual.", "A partly filled 5f shell has several states in r²SCAN, and a calculation can end in one that is up to 0.1 eV per atom above the lowest, with another gap and another ranking of the magnetic orders. In our tests against measurement, r²SCAN bound trivalent americium too weakly, by about 0.8 eV for each Am atom, and tetravalent by 0.4. So it can make americium divalent where it really isn't.", "The ground state's moments on americium are the spins alone, without the orbital moments that spin–orbit coupling brings. In trivalent americium, the usual kind, the orbital moment cancels the spin, so americium may really have no moment.", "r²SCAN puts the filled 5f levels of americium too high and the empty ones too low, so the real gap may be much wider than r²SCAN's.", "The ground state's two gaps alone don't show whether spin–orbit coupling has inverted the bands.", "With spin–orbit coupling a gap in r²SCAN is usually too narrow, unless the bands are inverted, so it needn't be nearer the real one than the gap without.", "r²SCAN can choose the wrong magnetic order, or give one to a crystal that really has none."], "values": {"sites": {"Am": {"Vzz_1e21_V_per_m2": null}, "O": {"Vzz_1e21_V_per_m2": -0.8, "asymmetry": 0.06, "Vzz_axis": "at 45° to its shortest bond (to Am)", "isotope": "17O", "quadrupole_coupling_size_MHz": 0.494, "highest_NQR_line_MHz": 0.148}, "S": {"Vzz_1e21_V_per_m2": 24.6, "asymmetry": 0.0, "isotope": "33S", "quadrupole_coupling_size_MHz": 41.2, "highest_NQR_line_MHz": 20.6}}}, "structure": {"cell": {"a": 12.866, "b": 5.753, "c": 5.754}, "sites": [["Am", "8d", 0.159, 0, 0], ["O", "8e", 0.25, 0.2491, 0.25], ["S", "8f", 0, 0.1287, 0.6288]], "relaxed_in": "r²SCAN", "starting_structure": "a guess, made by putting other elements into another crystal's structure, with its cell estimated from like compounds, by learned potentials and a fit to DFT's volumes"}, "ground_state": {"method": "r²SCAN", "program": "dft", "energy_above_hull_meV_per_atom": 6, "magnetic_order": "antiferromagnetic"}, "notes_on_the_results": {"notes": ["In 10²¹ V/m², Vzz comes out as +19.1 (asymmetry 0.05) at Am. That isn't given as a value, since the f shell may be partly filled, and this calculation can't be relied on for which of its orbitals are filled.", "Among the atoms of O, Vzz lies along 2 different directions.", "By Löwdin's projections, O's p orbital along the axis of Vzz holds 1.64 electrons, and the two across it 1.61 each on average. These counts move charge from anions to cations, so they compare only between sites with like neighbours, and to about 0.03 electron. In our tests an imbalance of under 0.2 electron followed the gradient poorly."]}, "run_times": {"this_property": ["r²SCAN single point with electric field gradients (12 atoms, 200 k-points, spin-polarised): 64 s on 16 vCPUs (Intel Xeon).", "r²SCAN single point (12 atoms, 200 k-points, spin-polarised): 25 s on 16 vCPUs (AMD EPYC).", "Together these used 24 vCPU-minutes."]}}